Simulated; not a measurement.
{"formula": "MgGa2SnAs4", "space_group": "I-42m", "property": "surface energy and band edges", "of": {"face": "(1 0 1)", "termination": "half a plane of Mg, with As at 0.59 Å beneath it as cut"}, "method": {"name": "r²SCAN+rVV10 on a slab, with HSE06 for the band edges that are marked so", "program": "dft", "known_error": "In our tests on ten faces, ionisation energies were on average 0.4 eV off in HSE06 and 0.8 in r²SCAN, and up to 1.1 and 1.7 too low (MgO), and seven faces' affinities 0.3 and 0.4 eV off on average, and up to 0.9 and 1.2; the surface energy is untested."}, "notes": ["The band edges are the crystal's own, and leave out the face's states in the gap.", "The cut leaves half of one plane on each side, and a face that ends in a whole plane can have very different values.", "The cut breaks 5.2 Ga–As (2.47 Å) and 5.2 Mg–As (2.57 Å) bonds per nm², for the two new faces together.", "The slab is bare and stoichiometric. A learned potential (PET-OMat) chose its cut and starting positions, from which r²SCAN+rVV10 relaxed it, with its middle held. A reconstruction may have been missed.", "The remaining notes are on the crystal's structure and ground state.", "With spin–orbit coupling a gap in r²SCAN+rVV10 is usually too narrow, so it needn't be nearer the real one than the gap without."], "caution": "The crystal's structure or ground state is in some doubt; see the notes after the results.", "values": {"surface_energy_J_per_m2": 1.03, "ionisation_energy_eV": 4.81, "electron_affinity_eV": 3.99, "ionisation_energy_hse06_eV": 4.97, "electron_affinity_hse06_eV": 3.8, "gap_at_face_eV": 0.35, "filled_surface_states_above_valence_top_eV": 0.48, "tensile_surface_stress_averaged_over_directions_N_per_m": 0.3, "outer_atoms_move_out_from_slab_middle_A": {"Mg": -0.63}}, "structure": {"cell": {"a": 5.819, "c": 11.735}, "sites": [["Mg", "2a", 0, 0, 0], ["Ga", "4d", 0, 0.5, 0.25], ["Sn", "2b", 0, 0, 0.5], ["As", "8i", 0.2471, 0.2471, 0.1333]], "relaxed_in": "r²SCAN+rVV10", "starting_structure": "a calculated one from the Alexandria database", "slab": {"atoms": 64, "thickness_A": 20.9, "surface_cell": {"a": 5.82, "b": 13.1, "gamma": 90.0}}}, "ground_state": {"method": "r²SCAN+rVV10", "program": "dft", "energy_above_hull_meV_per_atom": 24, "magnetic_order": "none"}, "notes_on_the_results": {"notes": ["The values leave out spin–orbit coupling, which takes the crystal's gap from 0.82 to 0.72 eV, and can move both band edges.", "Another cut of this face gives 1.07 J/m², as the mean of its two sides.", "Another cut of this face gives 1.01 J/m², as the mean of its two sides.", "The remaining notes are on the crystal's structure and ground state.", "At its size, the gap in r²SCAN+rVV10 is typically 20 to 40% too narrow, by our tests, and can be under half the real one."]}, "run_times": {"this_property": ["The learned potential PET-OMat, first guess at the structure, which DFT may not use (8 atoms): 12 s on 4 vCPUs (AMD EPYC).", "The learned potential PET-OMat, screening and relaxations of candidate slabs, 3 runs (at most 128 atoms): from 69 s (1 face) to 4.5 min (13 faces) on 16 vCPUs (AMD EPYC), summing to 7.1 min.", "r²SCAN+rVV10 single point, 21 runs: from 12 s (24 atoms, 16 k-points, cell with vacuum) to 5.0 min (64 atoms, 50 k-points, cell with vacuum) on 16 vCPUs, summing to 22 min.", "r²SCAN+rVV10 single point, 6 runs: from 18 s (8 atoms, 140 k-points) to 57 s (24 atoms, 9 k-points, cell with vacuum) on 4 vCPUs, summing to 3.1 min.", "r²SCAN+rVV10 single point (8 atoms, 144 k-points): 16 s on 4 vCPUs (Intel Xeon 6975P-C).", "r²SCAN+rVV10 relaxation in a fixed cell (24 atoms, 16 k-points, cell with vacuum, 6 steps): 4 s on one H100 GPU.", "r²SCAN+rVV10 relaxation in a fixed cell, 10 runs (cell with vacuum): from 19 s (32 atoms, 16 k-points, 2 steps) to 8.2 min (64 atoms, 21 k-points, 9 steps) on 16 vCPUs, summing to 18 min.", "r²SCAN+rVV10 single point with band energies, 4 runs (cell with vacuum): from 52 s (40 atoms, 16 k-points, bands at 20 k-points) to 1.9 min (64 atoms, 15 k-points, bands at 18 k-points) on 16 vCPUs, summing to 5.2 min.", "r²SCAN+rVV10 single point with band energies, 2 runs (8 atoms, bands at 1 k-point): 5 s (75 k-points) and 6 s (5×5×5 k-mesh) on 4 vCPUs (AMD EPYC).", "HSE06 single point with band energies (8 atoms, 75 k-points, bands at 1 k-point): 19 s on 16 vCPUs (AMD EPYC).", "HSE06 single point, 5 runs (cell with vacuum): from 36 s (24 atoms, 9 k-points) to 6.9 min (48 atoms, 8 k-points) on 16 vCPUs (AMD EPYC), summing to 13 min.", "Together these used 18 vCPU-hours and 4 s of an H100.", "These runs were for 6 cuts of its faces together."]}}